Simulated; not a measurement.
{"formula": "C12H12AgNO3S", "space_group": "P2_1", "property": "effective masses", "method": {"name": "r²SCAN+rVV10 without spin–orbit coupling or phonons, as the bare bands' conductivity masses, averaged over each edge's carriers at 300 K", "program": "The DFT code and BoltzTraP2 26.3.1"}, "notes": ["A carrier's mass is the harmonic mean over directions.", "The distance to the next band is the least at one k-point, among the states within 0.1 eV of the edge.", "A density-of-states mass gives the effective density of states at 300 K, and can lie under the conductivity mass where a band isn't parabolic.", "Values are capped at 50 mₑ. A heavier mass is only rough, and the interpolation's noise can make it far too light.", "Coordinates of k are in the reciprocal axes of the conventional cell.", "The remaining notes are on the crystal's structure and ground state.", "r²SCAN+rVV10 puts Cu's and Ag's filled d levels too high, so such a compound's gap is typically 0.6 to 1.1 eV too narrow, and can close."], "caution": "Some of these results are doubtful; see the notes after them.", "structure": {"cell": {"a": 8.856, "b": 5.466, "c": 12.088, "beta": 94.31}, "sites": [["Ag", "2a", 0.1972, -0.0165, 0.0465], ["C", "2a", 0.016, 0.7101, 0.6437], ["C", "2a", 0.0242, 0.9285, 0.7027], ["C", "2a", 0.116, 0.6695, 0.5623], ["C", "2a", 0.1323, 0.1037, 0.6815], ["C", "2a", 0.2259, 0.8419, 0.5401], ["C", "2a", 0.2326, 0.0589, 0.6013], ["C", "2a", 0.2564, 0.4408, 0.9108], ["C", "2a", 0.3333, 0.7991, 0.4518], ["C", "2a", 0.3194, 0.6047, 0.8398], ["C", "2a", 0.4516, 0.1676, 0.895], ["C", "2a", 0.4537, 0.5444, 0.7943], ["C", "2a", 0.479, 0.8206, 0.1776], ["O", "2a", 0.0188, 0.3447, 0.0915], ["O", "2a", 0.0989, 0.7395, 0.1719], ["O", "2a", 0.2413, 0.3646, 0.2217], ["N", "2a", 0.3212, 0.2252, 0.9386], ["H", "2a", 0.0671, 0.0731, 0.3383], ["H", "2a", 0.1078, 0.501, 0.5151], ["H", "2a", 0.1366, 0.2739, 0.7272], ["H", "2a", 0.1496, 0.4797, 0.9454], ["H", "2a", 0.3115, 0.6255, 0.409], ["H", "2a", 0.2614, 0.7751, 0.8201], ["H", "2a", 0.3164, 0.1969, 0.585], ["H", "2a", 0.3237, 0.9453, 0.3898], ["H", "2a", 0.3764, 0.7601, 0.2124], ["H", "2a", 0.4506, 0.7998, 0.4875], ["H", "2a", 0.4936, 0.1698, 0.2606], ["H", "2a", 0.5014, -0.0078, 0.9184], ["S", "2a", 0.0946, 0.4721, 0.1878]], "relaxed_in": "r²SCAN+rVV10", "starting_structure": "a measured one from the Crystallography Open Database"}, "values": {"electron_mass_mₑ": 3.4, "electron_masses_by_direction_mₑ": {"along b": 1.4, "at 5° from the normal to the bc plane": 7.8, "at 5° from c": 39}, "electron_density_of_states_mass_mₑ": 3.5, "effective_density_of_conduction_states_at_300_K_per_cm3": 1.6e+20, "conduction_bottom_at": "zone-boundary point k = (0.5, 0, −0.5)", "distance_to_the_next_conduction_band_eV": 0.33, "hole_mass_mₑ": 16, "hole_masses_by_direction_mₑ": {"along b": 5.8, "along a": "over 50", "normal to the ab plane": "over 50"}, "hole_density_of_states_mass_mₑ": 8.9, "effective_density_of_valence_states_at_300_K_per_cm3": 6.7e+20, "valence_top_at": "zone-boundary point k = (0, 0, 0.5)", "distance_to_the_next_valence_band_eV": 0.04}, "ground_state": {"method": "r²SCAN+rVV10", "program": "dft", "energy_above_hull_meV_per_atom": 219, "magnetic_order": "none"}, "notes_on_the_results": {"notes": ["Holes, whose edge lies at the zone-boundary point k = (0, 0, 0.5): 5.82 mₑ along b, 67 along a and 970 normal to the ab plane, with a harmonic mean of 16.0. Their density-of-states mass, with all bands and valleys, is 8.93 mₑ. At the edge's own wavevector, the next band lies 0.16 eV lower. Among the states within 0.1 eV of the edge, that vertical distance falls to about 0.04 eV.", "The remaining notes are on the crystal's structure and ground state.", "Its volume ends 7% smaller than in the measured structure from which it began. The calculation leaves out thermal and zero-point expansion."], "on_the_method": {"known_error": "We have no test on bands as narrow as its electrons' and holes', whose masses depend strongly on the functional, and whose real carriers often hop as small polarons."}}, "run_times": {"this_property": ["r²SCAN+rVV10 single point with band energies, 5 runs (60 atoms, 18 k-points): from 15 s (bands at 5 k-points) to 3.4 min (bands at 320 k-points) on 16 vCPUs, summing to 8.5 min.", "BoltzTraP2, band interpolation and Boltzmann transport (60 atoms, 4 bands, 125 irreducible k-points): 2 s on 4 vCPUs (AMD EPYC).", "Together these used 2.3 vCPU-hours."]}}